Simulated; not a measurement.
{"material": "V on β-Ga₂O₃(100)", "family": "contacts to zinc oxide and gallium oxide", "design": {"semiconductor": "beta-Ga2O3", "face": "(100)", "contact": "V"}, "name": "V on β-Ga₂O₃(100)", "semiconductor": "beta-Ga2O3", "semiconductor_face": "(100)", "contact": "V", "contact_structure": "bcc", "contact_space_group": "Im-3m", "spin": "none, so any magnetic order is left out", "terminating_element": null, "segregated_element": null, "method": "Periodic cells of alternating semiconductor and contact, each with two interfaces and its own orientation of the contact, which takes the strain. The learned potential PET-MAD chose each cell's endings and arrangement. The DFT code then relaxed all but the semiconductor's middle in r²SCAN (PAW, 480 eV). A barrier joins r²SCAN's Fermi level to the bulk's HSE06 band edges through the electrostatic potential in that middle. It and the interface energy are means of the cell's two interfaces. The interface energy is against the bulk semiconductor and the strained contact, whose strain energy is the learned potential's, at the chemical potentials given, which are in the middle of any range that is left free, and against the pure element for any added atoms. That with no reservoir has each cell at the potentials that favour it least, of those that the two crystals allow. A relaxation has settled once its forces are under 0.12 eV/Å and the next step promises under 0.03 eV, or once they are under 0.35 eV/Å and two steps have gained under 0.03 eV.", "check_against_measurements": {"summary": "This method failed its comparison with measurements on such contacts. Against published electron barriers of 28 contacts on ZnO and β-Ga₂O₃, it was 0.57 eV off (root mean square), and 0.28 eV too low on average. The difference between two contacts was 0.75 eV off, which is worse than the 0.25 eV of predicting none, as it makes barriers vary with the metal far more than measured ones do. Compounds and interface energies are unchecked. That comparison came before the search was made to favour stoichiometric faces, and a rerun of most of its cases was still worse than predicting none. The calculated gaps of ZnO and β-Ga₂O₃ are only 2.50 and 4.19 eV, against a measured 3.35 (as quoted in Allen's thesis, University of Canterbury, 2008) and 4.88 (as quoted by Mock et al., Physical Review B 96, 245205, 2017), so hole barriers are probably too low. So these values are this method's, and aren't known to be a real contact's.", "properties": {}}, "notes": ["every interface is clean and at 0 K; the search lets the outer 3 to 4 Å of each crystal mix, which for a reactive metal can take up most or all of the contact, as that may be only 11 Å thick", "the search is short and can miss the lowest arrangement, and the barriers have no image lowering or band bending", "the k-mesh is shifted to leave out the zone's centre, so states at a band's very edge aren't sampled; a negative barrier means that the Fermi level lies in the band, and its size is rough", "in choosing the cells, any more or less O than a stoichiometric face has was priced at whichever end of the semiconductor's range of chemical potentials favours it least"], "caution": "Some of these results are doubtful; see the notes after them.", "electron_barrier_eV": 0.03, "hole_barrier_eV": 4.16, "hse06_band_gap_eV": 4.19, "interface_energy_J_per_m2": -4.28, "interface_energy_with_no_reservoir_J_per_m2": -0.92, "values_are": "means over the cells", "cells_without_a_result": 0, "barrier_standard_error_eV": 0.27, "barrier_standard_error_is": "from the 0.27 eV by which such a contact's cells usually scatter", "chemical_potentials_against_the_elements_eV": {"Ga": -2.61, "O": -1.74, "V": 0.0}, "cells": [{"contact_face": "(100)", "contact_strains_percent": [1.9, -2.6], "area_angstrom2": 35.3, "formula": "Ga29O52V36", "electron_barrier_eV": 0.03, "hole_barrier_eV": 4.16, "interface_energy_J_per_m2": -4.28, "rough_electron_barriers_at_the_semiconductors_upper_and_lower_faces_from_the_field_in_its_middle_eV": [0.29, -0.24], "k_mesh": [6, 4, 1], "largest_force_eV_per_angstrom": 0.073, "relaxation_settled": true, "thickest_mixed_layer_angstrom": 0.0, "contact_atoms": 36, "contact_atoms_over_3.6_angstrom_from_the_semiconductors": 20, "structure_from_the_learned_potential": {"lattice_angstrom": [[0.0, 5.808, 0.0], [-6.077, 0.0, 0.0], [3.043, 2.738, 36.67]], "species": ["V", "V", "V", "V", "V", "V", "V", "V", "V", "V", "V", "V", "O", "O", "O", "O", "O", "O", "O", "O", "Ga", "Ga", "Ga", "Ga", "O", "O", "O", "O", "Ga", "Ga", "Ga", "Ga", "O", "O", "O", "O", "O", "O", "O", "O", "Ga", "Ga", "Ga", "Ga", "O", "O", "O", "O", "Ga", "Ga", "Ga", "Ga", "O", "O", "O", "O", "O", "O", "O", "O", "Ga", "Ga", "Ga", "Ga", "O", "O", "O", "O", "Ga", "Ga", "Ga", "Ga", "O", "O", "O", "O", "O", "O", "O", "Ga", "Ga", "O", "Ga", "Ga", "O", "O", "O", "O", "Ga", "O", "O", "O", "O", "V", "V", "V", "V", "V", "V", "V", "V", "V", "V", "V", "V", "V", "V", "V", "V", "V", "V", "V", "V", "V", "V", "V", "V"], "cartesian_positions_angstrom": [[-1.514, 1.488, -16.317], [-4.552, 1.488, -16.317], [-1.514, 4.376, -16.316], [-4.553, 4.376, -16.316], [-6.072, 0.03, -14.888], [-3.034, 0.03, -14.888], [-6.072, 2.934, -14.875], [-3.034, 2.934, -14.875], [-1.516, 1.416, -13.215], [-4.554, 1.416, -13.215], [-1.516, 4.447, -13.213], [-4.554, 4.447, -13.213], [0.003, 0.029, -12.889], [-3.035, 0.029, -12.889], [0.002, 2.935, -12.86], [-3.036, 2.935, -12.86], [-1.518, 1.622, -11.048], [-4.556, 1.622, -11.048], [-4.556, 4.241, -11.031], [-1.517, 4.24, -11.031], [-6.076, 2.929, -10.816], [-3.038, 2.929, -10.816], [-1.516, 0.031, -10.048], [-4.555, 0.031, -10.048], [-3.036, 0.056, -9.038], [-6.074, 0.056, -9.038], [-6.076, 2.905, -8.927], [-3.038, 2.905, -8.927], [-1.518, 2.93, -7.852], [-4.557, 2.93, -7.852], [-6.076, 5.757, -7.046], [-3.037, 5.757, -7.046], [-4.556, 4.553, -7.039], [-1.518, 4.553, -7.039], [-4.556, 1.341, -6.92], [-1.518, 1.341, -6.92], [-3.038, 0.151, -5.085], [0.001, 0.151, -5.085], [-3.038, 2.77, -4.931], [0.0, 2.77, -4.931], [-1.519, 1.561, -4.864], [-4.557, 1.561, -4.864], [-3.038, 4.38, -4.054], [0.0, 4.38, -4.054], [-1.519, 4.423, -3.02], [-4.557, 4.423, -3.02], [-1.519, 1.426, -2.931], [-4.557, 1.426, -2.931], [0.0, 1.469, -1.897], [-3.038, 1.469, -1.897], [-1.519, 4.288, -1.087], [-4.557, 4.288, -1.087], [0.0, 3.079, -1.02], [-3.038, 3.079, -1.02], [0.0, 5.69, -0.913], [-3.038, 5.69, -0.913], [-1.519, 4.504, 0.913], [-4.557, 4.504, 0.913], [-1.519, 1.308, 1.02], [-4.557, 1.308, 1.02], [0.0, 0.099, 1.087], [-3.038, 0.099, 1.087], [-1.519, 2.918, 1.897], [-4.557, 2.918, 1.897], [0.0, 2.961, 2.931], [-3.038, 2.961, 2.931], [0.0, 5.772, 3.02], [-3.038, 5.772, 3.02], [-4.557, 0.006, 4.054], [-1.519, 0.006, 4.054], [0.0, 2.826, 4.864], [-3.038, 2.826, 4.864], [-4.557, 1.616, 4.931], [-1.519, 1.616, 4.931], [-4.542, 4.249, 5.101], [-1.532, 4.249, 5.101], [-0.0, 3.151, 6.849], [-3.038, 2.96, 6.94], [-3.038, 5.68, 6.998], [-1.62, 4.403, 7.077], [-4.46, 4.407, 7.078], [-0.0, 5.736, 7.205], [-6.072, 1.749, 7.949], [-3.034, 1.402, 8.034], [-1.496, 4.212, 9.015], [-4.585, 4.217, 9.018], [-4.62, 1.332, 9.012], [-1.448, 1.326, 9.012], [-0.006, 5.246, 9.072], [-3.037, 2.699, 10.801], [-0.002, 5.731, 10.898], [-3.039, 5.691, 10.912], [-0.001, 2.798, 10.921], [-4.426, 4.126, 11.066], [-1.651, 4.125, 11.07], [-4.543, 1.402, 11.136], [-1.532, 1.399, 11.139], [-3.036, 2.763, 12.818], [-3.037, 5.673, 12.845], [0.001, 2.77, 12.857], [-6.074, 5.664, 12.86], [-4.558, 4.217, 14.257], [-1.509, 4.217, 14.257], [-4.553, 1.303, 14.269], [-1.514, 1.303, 14.268], [-3.033, 2.759, 15.791], [-6.071, 2.758, 15.789], [-3.032, 5.662, 15.781], [-6.07, 5.661, 15.79], [-4.549, 1.307, 17.314], [-1.512, 1.307, 17.314], [-4.55, 4.211, 17.314], [-1.511, 4.211, 17.314], [-6.068, 5.665, 18.829], [-3.03, 5.666, 18.829], [-6.068, 2.762, 18.832], [-3.03, 2.762, 18.832]]}, "structure_relaxed_in_r2scan": {"lattice_angstrom": [[0.0, 5.808, 0.0], [-6.077, 0.0, 0.0], [3.049, 3.176, 36.596]], "species": ["V", "V", "V", "V", "V", "V", "V", "V", "V", "V", "V", "V", "O", "O", "O", "O", "O", "O", "O", "O", "Ga", "Ga", "Ga", "Ga", "O", "O", "O", "O", "Ga", "Ga", "Ga", "Ga", "O", "O", "O", "O", "O", "O", "O", "O", "Ga", "Ga", "Ga", "Ga", "O", "O", "O", "O", "Ga", "Ga", "Ga", "Ga", "O", "O", "O", "O", "O", "O", "O", "O", "Ga", "Ga", "Ga", "Ga", "O", "O", "O", "O", "Ga", "Ga", "Ga", "Ga", "O", "O", "O", "O", "O", "O", "O", "Ga", "Ga", "O", "Ga", "Ga", "O", "O", "O", "O", "Ga", "O", "O", "O", "O", "V", "V", "V", "V", "V", "V", "V", "V", "V", "V", "V", "V", "V", "V", "V", "V", "V", "V", "V", "V", "V", "V", "V", "V"], "cartesian_positions_angstrom": [[-1.518, 1.494, -16.264], [-4.557, 1.494, -16.264], [-1.519, 4.38, -16.266], [-4.556, 4.38, -16.266], [-6.076, 0.042, -14.851], [-3.037, 0.044, -14.85], [-6.075, 2.951, -14.848], [-3.037, 2.948, -14.844], [-1.521, 1.417, -13.197], [-4.554, 1.416, -13.197], [-1.517, 4.465, -13.196], [-4.558, 4.465, -13.196], [0.001, 0.039, -12.839], [-3.037, 0.036, -12.838], [0.001, 2.946, -12.812], [-3.038, 2.946, -12.81], [-1.518, 1.637, -10.977], [-4.556, 1.637, -10.977], [-4.557, 4.244, -10.962], [-1.518, 4.244, -10.962], [-6.076, 2.939, -10.805], [-3.038, 2.939, -10.804], [-1.518, 0.041, -10.029], [-4.557, 0.041, -10.029], [-3.038, 0.058, -8.99], [-6.076, 0.059, -8.99], [-6.076, 2.915, -8.883], [-3.038, 2.915, -8.882], [-1.518, 2.937, -7.842], [-4.557, 2.937, -7.842], [-6.076, 5.752, -7.044], [-3.038, 5.752, -7.044], [-4.557, 4.547, -6.972], [-1.519, 4.546, -6.972], [-4.557, 1.345, -6.878], [-1.519, 1.345, -6.878], [-3.038, 0.16, -5.048], [0.0, 0.16, -5.048], [-3.038, 2.77, -4.931], [0.0, 2.77, -4.931], [-1.519, 1.561, -4.864], [-4.557, 1.561, -4.864], [-3.038, 4.38, -4.054], [0.0, 4.38, -4.054], [-1.519, 4.423, -3.02], [-4.557, 4.423, -3.02], [-1.519, 1.426, -2.931], [-4.557, 1.426, -2.931], [0.0, 1.469, -1.897], [-3.038, 1.469, -1.897], [-1.519, 4.288, -1.087], [-4.557, 4.288, -1.087], [0.0, 3.079, -1.02], [-3.038, 3.079, -1.02], [0.0, 5.69, -0.913], [-3.038, 5.69, -0.913], [-1.519, 4.504, 0.913], [-4.557, 4.504, 0.913], [-1.519, 1.308, 1.02], [-4.557, 1.308, 1.02], [0.0, 0.099, 1.087], [-3.038, 0.099, 1.087], [-1.519, 2.918, 1.897], [-4.557, 2.918, 1.897], [0.0, 2.961, 2.931], [-3.038, 2.961, 2.931], [0.0, 5.772, 3.02], [-3.038, 5.772, 3.02], [-4.557, 0.006, 4.054], [-1.519, 0.006, 4.054], [0.0, 2.826, 4.864], [-3.038, 2.826, 4.864], [-4.557, 1.616, 4.931], [-1.519, 1.616, 4.931], [-4.546, 4.237, 5.053], [-1.531, 4.237, 5.053], [-0.0, 3.124, 6.804], [-3.037, 2.953, 6.897], [-3.038, 5.671, 6.951], [-1.611, 4.409, 7.076], [-4.465, 4.409, 7.076], [0.001, 5.73, 7.175], [-6.076, 1.779, 7.985], [-3.038, 1.387, 8.011], [-1.467, 4.161, 8.961], [-4.61, 4.161, 8.961], [-4.618, 1.277, 8.984], [-1.458, 1.277, 8.984], [-0.0, 5.231, 9.057], [-3.038, 2.651, 10.795], [0.0, 5.653, 10.896], [-3.038, 5.633, 10.861], [-0.0, 2.707, 10.93], [-4.42, 4.08, 11.094], [-1.658, 4.08, 11.094], [-4.504, 1.308, 11.157], [-1.574, 1.307, 11.157], [-3.038, 2.672, 12.816], [-3.038, 5.58, 12.829], [-0.0, 2.672, 12.86], [-6.077, 5.568, 12.856], [-4.559, 4.128, 14.231], [-1.516, 4.128, 14.232], [-4.558, 1.213, 14.24], [-1.517, 1.213, 14.24], [-3.037, 2.742, 15.78], [-6.074, 2.764, 15.773], [-3.036, 5.674, 15.759], [-6.075, 5.653, 15.781], [-4.553, 1.499, 17.288], [-1.513, 1.499, 17.288], [-4.551, 4.388, 17.292], [-1.514, 4.388, 17.292], [-6.066, 6.031, 18.798], [-3.029, 6.018, 18.799], [-6.067, 3.119, 18.814], [-3.028, 3.131, 18.8]]}}], "notes_on_the_results": {"notes": ["in cell 1 one or more of the contact's atoms have at least four O neighbours, as in their oxide, which the mixed layer's thickness can miss; the barrier is that of this reacted interface", "in cell 1 the two interfaces together hold much more O than the semiconductor's formula gives, as the search could add and remove atoms; a real contact with less O to draw on could have another barrier", "at electron barriers under 0.31 eV the Fermi level is inside r²SCAN's own conduction band, whose electrons may hold the barrier up", "a negative interface energy may mean that the two crystals gain by reacting, or may come from where a free chemical potential was put in its range. The barrier is that of the arrangements found, and another search could give a different one", "the search could add or remove atoms at the chemical potentials given, as if from a reservoir, and the interface energy includes what that gained; had the two crystals been their only source, with pure elements left over, the same cells would give −0.92 J/m², or less if those elements reacted in turn", "the valence edge is the highest level on the k-mesh, without spin–orbit coupling, so the gap and the hole barrier may be a little over this method's converged values"]}, "run_times": ["structure search with the learned potential PET-MAD, 3 runs (117 to 256 atoms): 747 to 1,415 s each on 16 vCPUs (AMD EPYC, Intel Xeon).", "r²SCAN relaxation (117 atoms): 173 s on 16 vCPUs (AMD EPYC).", "r²SCAN single point (117 atoms): 441 s on 16 vCPUs (AMD EPYC)."]}